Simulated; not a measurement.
{"material": "amorphous SiO₂/largely crystalline HfO₂ with an oxide layer of 75% Tb and 25% Y", "family": "dipole layers between amorphous silica and largely crystalline hafnia", "design": {"dopant": "Tb", "codopant": "Y", "share": 25}, "added_cations_1e14_per_cm2": {"Tb": 5.44, "Y": 1.81}, "method": "Learned potentials made this structure. NEP89 quenched the two films, and PET-MAD relaxed them, and then, with every mass set to 25 u, melted the middle of the stack at 5000 K, held it at 3200 K for 4.5 ps, cooled it to 1400 K in 9 ps and then to 100 K, and relaxed it. r²SCAN in our DFT code at 500 eV (PAW, Γ point, dipole correction) then relaxed it for up to 12 steps, towards 0.12 eV/Å. Atoms tagged 0 stayed where the potentials put them, and those tagged 2 moved as one body. The undoped stacks' and crystalline oxides' values were calculated beforehand in our DFT code, with the same PAW files. A threshold shift is the vacuum step of a blank, which is the same stack with a layer of HfO₂, less this stack's. The learned potential is poor for open 4f shells, so it melted Y in place of Tb, and only the DFT relaxation tells the two apart. There Tb is trivalent, with its 4f electrons held in the core, so their levels are left out of the gap.", "check_against_measurements": "This method missed its check: for six elements, differences between mean shifts were 0.32 V off, where 0.25 was allowed and predicting no change gives 0.44. That supports a large change's direction, and not its size. The other quantities are unchecked. No measured shift was compared for Tb. Measured with Y alone, in other stacks: −0.14 V for 0.1 nm of its oxide, and −0.22 V for 0.7 nm (Zheng et al., IEEE Transactions on Electron Devices, 2022).", "limits": "There is no silicon channel, gate metal or fixed charge, and the layer was put at the interface by hand. The potentials have no explicit long-range electrostatics. PET-MAD's energies favour large dipoles more than r²SCAN's do, so it probably exaggerates differences between layers. The slab's free faces can set its gap. The melt's height is fixed by an assumed volume for each oxide, which the added thickness mostly repeats.", "note": "This is one small glass. Its step scatters from glass to glass by 0.6 to 1.2 V, depending on the layer, so only the mean of many is a prediction. A state's shares are as our DFT code divides it among the atoms, and another division would give other shares.", "caution": "Some of these results are doubtful; see the notes after them.", "zero_of_the_shifts": "The blank only adds HfO₂ to HfO₂, which should shift nothing, yet its vacuum step lies 0.26 ± 0.05 V from that of the stack with no layer, for an unknown cause. So the zero of these shifts is unsure by about that much, and those from the blank were mostly more negative than the measured ones.", "threshold_shift_of_all_cells_V": {"mean": -0.45, "standard_error": 0.07, "cells": 126, "mean_from_the_stack_with_no_layer": -0.193}, "r2SCAN": {"vacuum_step_hafnia_less_silica_eV": 0.172, "slab_gap_eV": 4.437, "highest_filled_state_shares": {"Si": 0.01, "O": 0.95, "Hf": 0.01, "Tb": 0.01, "Y": 0.02}, "lowest_empty_state_shares": {"Si": 0.01, "O": 0.47, "Hf": 0.49, "Tb": 0.04, "Y": 0.0}, "threshold_shift_V": -0.568, "largest_force_left_eV_per_angstrom": 0.123, "dopants": {"Tb": {"effective_coordination_number": 5.97, "oxygen_bond_angstrom": 2.319, "share_of_its_oxygens_on_Si": 0.52, "share_of_its_oxygens_on_Hf": 0.64}, "Y": {"effective_coordination_number": 5.43, "oxygen_bond_angstrom": 2.238, "share_of_its_oxygens_on_Si": 0.85, "share_of_its_oxygens_on_Hf": 0.23}}, "Si_O_Si_bridges": 38, "oxygens_on_one_Si": 20, "O_O_bonds": 0}, "structure_from_the_learned_potentials": {"cell_angstrom": [10.5, 10.5, 30.0], "elements": "Si O O Si Si Si Si O O Si Si O Si O O O O O O Si O O Si O O O O Si O Si O Si O O O O O O Si O O O Si O Si O Si Si O Si O Si Si O O Si O O O O O O O Si O Si O O O O O O O O O O Hf O O O O O O Hf Hf O Hf Hf Hf Hf O Hf O O Hf Hf Hf O O O O O O Hf Hf O O O O O O O Hf O O Hf O O O O O Hf O Hf O O O O O O O Hf O Hf O Hf Hf O O O Hf O Hf Hf O Tb O Y O Tb O O O O O O Y Tb O Tb O Tb O Tb", "tags": "11100111110010101000110110011010100010101011100001110010100110110111010111121121121111111211121121112122112111212211122121112212122112112111221111111111111111111111", "positions_angstrom": [[3.76, 1.269, 15.808], [4.361, 4.282, 10.711], [6.132, 2.452, 12.858], [3.596, 3.694, 6.603], [5.059, 10.08, 8.423], [9.348, 5.076, 12.298], [3.838, 7.208, 13.53], [1.38, 9.901, 14.446], [8.42, 4.209, 13.326], [1.129, 0.204, 13.024], [6.963, 6.134, 8.19], [6.933, 4.547, 8.481], [9.478, 9.842, 10.995], [4.485, 0.013, 5.212], [7.695, 3.438, 10.898], [4.47, 0.942, 7.726], [2.358, 0.332, 11.949], [0.477, 1.61, 7.87], [4.698, 9.013, 7.275], [1.615, 8.083, 7.062], [6.811, 8.093, 12.025], [10.363, 5.896, 9.311], [4.222, 6.594, 6.556], [2.024, 5.551, 10.897], [8.35, 0.232, 11.629], [10.227, 4.294, 7.212], [6.672, 10.283, 8.589], [5.486, 1.051, 13.225], [2.966, 4.043, 12.96], [5.058, 1.201, 6.209], [0.159, 0.399, 16.72], [3.952, 9.093, 5.811], [10.132, 0.032, 9.71], [4.401, 7.62, 5.275], [2.312, 8.982, 5.852], [0.42, 6.954, 6.989], [5.048, 8.115, 14.186], [8.428, 6.353, 7.488], [4.284, 3.067, 9.578], [5.656, 6.439, 7.298], [1.02, 7.3, 15.607], [4.059, 3.789, 8.15], [3.634, 0.471, 10.938], [3.343, 1.899, 10.188], [7.181, 3.202, 9.408], [4.502, 2.638, 5.759], [7.608, 0.792, 7.69], [0.862, 3.185, 7.687], [8.03, 2.126, 8.562], [7.721, 7.418, 10.899], [4.379, 0.837, 14.369], [0.76, 4.841, 10.167], [9.959, 5.845, 7.728], [2.048, 3.235, 6.587], [9.032, 8.317, 10.617], [10.395, 0.1, 8.124], [6.901, 7.04, 9.548], [1.39, 3.783, 9.113], [3.802, 5.15, 5.954], [4.114, 9.912, 9.757], [2.533, 2.242, 15.44], [8.996, 0.065, 7.261], [10.241, 4.181, 11.248], [3.281, 5.005, 11.753], [0.916, 9.347, 7.862], [0.518, 5.93, 16.335], [5.754, 2.451, 9.575], [5.018, 2.118, 16.494], [6.688, 1.162, 6.374], [0.148, 9.632, 12.166], [2.917, 7.122, 7.47], [10.384, 5.94, 13.092], [3.823, 0.108, 20.772], [7.178, 3.26, 17.529], [9.392, 2.166, 20.034], [6.87, 0.344, 24.788], [8.331, 7.754, 16.377], [7.926, 7.318, 18.419], [8.8, 6.12, 23.148], [9.403, 5.802, 16.106], [3.045, 2.607, 18.222], [10.064, 4.08, 22.406], [4.981, 7.265, 18.762], [8.137, 3.592, 19.3], [9.887, 7.383, 19.095], [6.769, 2.183, 20.092], [6.786, 0.07, 19.837], [6.522, 6.757, 19.778], [0.287, 2.455, 21.464], [5.398, 5.92, 23.657], [9.216, 7.529, 21.068], [5.676, 2.452, 21.871], [3.264, 0.032, 16.715], [3.71, 9.512, 23.616], [2.954, 7.137, 19.42], [10.478, 5.965, 21.762], [7.736, 7.698, 22.441], [1.166, 3.965, 20.309], [3.223, 5.146, 19.511], [8.501, 2.231, 15.244], [6.782, 4.922, 24.631], [5.294, 0.31, 18.616], [0.502, 7.621, 22.911], [5.63, 9.963, 23.597], [3.202, 0.661, 18.974], [1.337, 4.528, 16.077], [7.544, 2.787, 22.698], [6.351, 4.719, 19.465], [1.051, 7.223, 20.212], [6.347, 6.274, 21.81], [2.122, 2.584, 22.532], [3.565, 7.747, 21.203], [2.874, 0.655, 22.36], [6.196, 7.991, 23.768], [6.974, 9.244, 16.05], [6.917, 8.819, 13.879], [8.743, 8.184, 14.376], [6.515, 0.376, 21.98], [4.756, 4.207, 22.634], [3.488, 6.338, 14.865], [3.643, 6.652, 24.159], [2.997, 4.181, 21.447], [6.865, 8.637, 20.651], [10.32, 0.667, 18.742], [8.678, 9.378, 23.059], [10.022, 0.912, 22.503], [6.823, 0.312, 13.862], [9.035, 2.508, 24.737], [8.167, 0.421, 18.368], [1.971, 5.746, 22.125], [4.59, 1.398, 23.184], [1.556, 4.013, 18.352], [0.086, 2.783, 17.856], [8.312, 1.036, 23.618], [10.091, 8.414, 17.368], [10.31, 9.323, 21.896], [8.436, 4.163, 23.832], [9.163, 5.288, 19.833], [1.418, 1.224, 20.225], [1.638, 9.969, 18.536], [2.593, 7.779, 22.915], [1.589, 9.71, 22.664], [5.037, 3.51, 18.347], [1.478, 9.236, 16.595], [8.161, 5.975, 11.555], [0.298, 2.229, 15.595], [0.217, 1.506, 13.364], [6.244, 4.556, 12.304], [4.5, 4.878, 17.081], [8.419, 1.951, 12.871], [6.842, 6.503, 16.025], [2.818, 7.888, 17.501], [2.578, 7.909, 12.908], [4.932, 0.36, 11.898], [0.726, 5.969, 17.991], [5.77, 4.532, 14.391], [0.527, 7.843, 13.532], [7.567, 4.445, 15.537], [4.366, 6.158, 12.314], [7.101, 0.981, 16.512], [9.891, 9.57, 19.933], [4.776, 7.12, 16.497], [4.303, 2.881, 20.405], [3.656, 4.182, 15.021]]}, "structure_after_r2SCAN": {"cell_angstrom": [10.5, 10.5, 30.0], "elements": "Si O O Si Si Si Si O O Si Si O Si O O O O O O Si O O Si O O O O Si O Si O Si O O O O O O Si O O O Si O Si O Si Si O Si O Si Si O O Si O O O O O O O Si O Si O O O O O O O O O O Hf O O O O O O Hf Hf O Hf Hf Hf Hf O Hf O O Hf Hf Hf O O O O O O Hf Hf O O O O O O O Hf O O Hf O O O O O Hf O Hf O O O O O O O Hf O Hf O Hf Hf O O O Hf O Hf Hf O Tb O Y O Tb O O O O O O Y Tb O Tb O Tb O Tb", "tags": "11100111110010101000110110011010100010101011100001110010100110110111010111121121121111111211121121112122112111212211122121112212122112112111221111111111111111111111", "positions_angstrom": [[3.782, 1.639, 15.601], [4.435, 4.408, 10.645], [6.048, 2.759, 12.759], [3.596, 3.694, 6.603], [5.059, 10.08, 8.423], [9.51, 5.218, 12.254], [4.073, 7.535, 13.307], [1.466, 10.131, 14.343], [8.559, 4.39, 13.272], [1.188, 0.43, 12.943], [6.963, 6.134, 8.19], [6.933, 4.547, 8.481], [9.517, 9.865, 11.024], [4.485, 0.013, 5.212], [7.801, 3.45, 10.872], [4.47, 0.942, 7.726], [2.448, 0.525, 11.923], [0.477, 1.61, 7.87], [4.698, 9.013, 7.275], [1.615, 8.083, 7.062], [6.911, 8.074, 11.913], [10.379, 5.912, 9.296], [4.222, 6.594, 6.556], [2.121, 5.714, 10.727], [8.337, -0.006, 11.927], [10.227, 4.294, 7.212], [6.672, 10.283, 8.589], [5.459, 1.341, 13.137], [3.014, 4.379, 12.894], [5.058, 1.201, 6.209], [0.415, 0.898, 16.618], [3.952, 9.093, 5.811], [9.996, 0.147, 9.707], [4.401, 7.62, 5.275], [2.312, 8.982, 5.852], [0.42, 6.954, 6.989], [5.307, 8.44, 13.913], [8.428, 6.353, 7.488], [4.336, 3.142, 9.589], [5.656, 6.439, 7.298], [1.176, 7.633, 15.477], [4.059, 3.789, 8.15], [3.707, 0.567, 10.91], [3.382, 1.978, 10.148], [7.216, 3.215, 9.411], [4.502, 2.638, 5.759], [7.608, 0.792, 7.69], [0.862, 3.185, 7.687], [8.03, 2.126, 8.562], [7.848, 7.451, 10.802], [4.268, 1.062, 14.164], [0.844, 4.905, 10.134], [9.959, 5.845, 7.728], [2.048, 3.235, 6.587], [9.158, 8.357, 10.535], [10.395, 0.1, 8.124], [6.944, 7.077, 9.506], [1.39, 3.783, 9.113], [3.802, 5.15, 5.954], [4.127, 9.945, 9.764], [2.558, 2.604, 15.245], [8.996, 0.065, 7.261], [10.4, 4.25, 11.277], [3.381, 5.24, 11.635], [0.916, 9.347, 7.862], [0.65, 6.279, 16.193], [5.787, 2.486, 9.596], [5.065, 2.533, 16.144], [6.688, 1.162, 6.374], [0.294, 9.793, 12.054], [2.917, 7.122, 7.47], [10.529, 6.153, 12.982], [4.003, 0.564, 20.56], [7.255, 3.54, 17.358], [9.546, 2.508, 19.915], [7.055, 0.753, 24.607], [8.477, 8.075, 16.167], [8.156, 7.693, 18.244], [8.985, 6.53, 22.967], [9.558, 6.107, 15.897], [3.149, 3.034, 18.03], [10.249, 4.489, 22.226], [5.173, 7.661, 18.59], [8.39, 3.95, 19.073], [10.08, 7.905, 18.923], [6.969, 2.599, 19.937], [6.913, 0.499, 19.666], [6.729, 7.141, 19.58], [0.462, 2.871, 21.309], [5.583, 6.33, 23.476], [9.394, 7.939, 20.889], [5.862, 2.882, 21.696], [3.372, 0.438, 16.589], [3.895, 9.921, 23.435], [3.149, 7.565, 19.24], [10.65, 6.363, 21.566], [7.922, 8.108, 22.261], [1.331, 4.374, 20.166], [3.334, 5.577, 19.317], [8.556, 2.47, 15.106], [6.967, 5.331, 24.45], [5.475, 0.871, 18.358], [0.687, 8.031, 22.731], [5.815, 10.372, 23.416], [3.31, 1.08, 18.766], [1.518, 4.908, 15.959], [7.729, 3.196, 22.517], [6.57, 5.12, 19.224], [1.234, 7.622, 20.029], [6.531, 6.684, 21.612], [2.307, 2.993, 22.352], [3.753, 8.174, 21.026], [3.059, 1.065, 22.179], [6.381, 8.4, 23.587], [7.093, 9.497, 15.812], [7.19, 9.216, 13.538], [8.915, 8.472, 14.16], [6.7, 0.785, 21.799], [4.941, 4.617, 22.453], [3.682, 6.723, 14.668], [3.828, 7.061, 23.979], [3.179, 4.604, 21.27], [7.052, 9.053, 20.444], [10.457, 1.063, 18.598], [8.864, 9.787, 22.878], [10.208, 1.321, 22.322], [6.796, 0.7, 13.853], [9.22, 2.917, 24.556], [8.303, 0.776, 18.213], [2.156, 6.156, 21.944], [4.775, 1.807, 23.003], [1.664, 4.436, 18.219], [0.012, 3.352, 17.724], [8.497, 1.446, 23.437], [10.22, 8.876, 17.147], [10.496, 9.721, 21.742], [8.621, 4.572, 23.652], [9.321, 5.629, 19.725], [1.572, 1.68, 19.974], [1.788, 10.295, 18.419], [2.778, 8.189, 22.734], [1.774, 10.12, 22.483], [5.242, 3.896, 18.19], [1.616, 9.594, 16.455], [8.335, 6.012, 11.392], [0.346, 2.689, 15.456], [0.223, 1.698, 13.231], [6.347, 4.821, 12.187], [4.713, 5.277, 16.93], [8.429, 2.125, 12.84], [7.024, 6.777, 15.978], [2.993, 8.287, 17.313], [2.804, 8.233, 12.675], [5.063, 0.53, 11.802], [0.82, 6.382, 17.835], [5.913, 4.953, 14.216], [0.792, 8.033, 13.389], [7.667, 4.742, 15.434], [4.491, 6.402, 12.107], [7.091, 1.274, 16.37], [10.074, 9.964, 19.764], [4.993, 7.545, 16.288], [4.497, 3.338, 20.211], [3.8, 4.536, 14.949]]}, "notes_on_the_results": {"known_limit": "Where our DFT code holds a lanthanide's 4f shell in the core, it uses pslibrary's PAW files with an added f projector. That projector was set by agreement with VASP, so a repeat in VASP isn't wholly independent. "}, "run_times": ["melt and quench of 2 cells with the learned potential PET-MAD, 64 runs (164 atoms): 2,499 to 4,549 s each on 4 vCPUs (AMD EPYC, Intel Xeon).", "r²SCAN relaxation in our DFT code, 127 runs (164 atoms): 147 to 1,082 s each on 16 vCPUs (AMD EPYC, Intel Xeon).", "HSE06 single point in our DFT code, 4 runs (164 atoms): 562 to 1,181 s each on 16 vCPUs (AMD EPYC, Intel Xeon)."]}